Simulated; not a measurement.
{"formula": "SrP6N12H4", "space_group": "Fmm2", "property": "spin–orbit splittings at the band edges", "method": {"name": "r²SCAN with spin–orbit coupling", "program": "dft", "known_error": "In our tests on 11 semiconductors with no atom heavier than tellurium, r²SCAN's split-off energies were typically 5% under the measured ones (in Carrier and Wei, arXiv:cond-mat/0403409), while its gaps are usually too narrow, and its spin splittings have had only one test against measurement (Sakano et al., arXiv:1205.3005)."}, "notes": ["The bands, and so the gap, were made self-consistent with spin–orbit coupling, with no atom moved.", "Coordinates of k are in the reciprocal axes of the conventional cell.", "The remaining notes are on the crystal's structure and ground state.", "The gap in r²SCAN is typically 20 to 30% too narrow, by our tests."], "values": {"r²SCAN_gap_without_the_coupling_eV": 5.1, "r²SCAN_gap_with_the_coupling_eV": 5.1, "valence_top_at": "near k = (1, 0, 0.17)", "conduction_bottom_at": "zone-boundary point k = (0, 1, 0)", "valence_spin_splitting_meV": 0, "conduction_spin_splitting_meV": 0, "conduction_spin_splitting_coefficient_α_eV_Å": "under 0.05"}, "structure": {"cell": {"a": 8.703, "b": 22.943, "c": 4.944}, "sites": [["Sr", "4a", 0, 0, 0.0012], ["P", "8c", 0, 0.2144, 0.4414], ["P", "16e", 0.1633, 0.0978, 0.4899], ["N", "8c", 0, 0.0721, 0.5793], ["N", "8c", 0, 0.2284, 0.1224], ["N", "16e", 0.1481, 0.1714, 0.5166], ["N", "16e", 0.1993, 0.078, 0.1839], ["H", "16e", 0.2474, 0.1914, 0.0045]], "relaxed_in": "r²SCAN", "starting_structure": "a calculated one from the Open Quantum Materials Database"}, "ground_state": {"method": "r²SCAN", "program": "dft", "energy_above_hull_meV_per_atom": 0, "magnetic_order": "none"}, "notes_on_the_results": {"notes": ["Without the coupling, neither edge is a threefold level that lies clear of the other bands, so no split-off energy is given.", "Spins at the valence edge: the band's two branches lie within 1 meV of each other. The edge is a valley away from the k-points at which time reversal makes them meet, so it has no linear coefficient.", "Spins at the conduction edge: the band's two branches lie within 1 meV of each other. Near the zone-boundary point k = (0, 1, 0) they have no splitting that is linear in k, or one with a coefficient under 0.05 eV Å. The fit gives about 0.007, which is too small to be resolved here."]}, "run_times": {"this_property": ["r²SCAN+SOC single point with band energies (23 atoms, 36 k-points, with a search for the band edges over many further k-points): 28 s on 16 vCPUs (AMD EPYC)."]}}